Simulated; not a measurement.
{"formula": "Mg4Pt5Sn6", "space_group": "R3m", "property": "plasma frequency and Fermi velocity", "method": {"name": "r²SCAN", "program": "The DFT code and BoltzTraP2 26.3.1", "known_error": "In our tests on 28 metals, its plasma frequencies missed the measured ones by 13% in the median and were mostly too high, most of all in the magnets Fe and FeSn, at 1.7 and 2.6 times the measured."}, "notes": ["BoltzTraP2 interpolated the bands from 1403 irreducible k-points. The sums over the Fermi surface are at 300 K, without spin–orbit coupling. The plasma frequency is Drude's, unscreened. All electrons are taken to have one mean free path λ, which isn't calculated. Correlations that make electrons heavier are left out."], "values": {"plasma_frequency_eV": 5.75, "rms_fermi_velocity_1e5_m_per_s": 8.33, "resistivity_times_mean_free_path_1e-16_ohm_m2": 12.9, "lowest_plasma_frequency_eV": 4.89, "highest_plasma_frequency_eV": 6.14, "resistivity_times_mean_free_path_along_best_axis_1e-16_ohm_m2": 11.2, "resistivity_times_mean_free_path_along_worst_axis_1e-16_ohm_m2": 18.2}, "structure": {"cell": {"a": 4.471, "c": 54.915}, "sites": [["Mg", "3a", 0, 0, 0], ["Mg", "3a", 0, 0, 0.1974], ["Mg", "3a", 0, 0, 0.3984], ["Mg", "3a", 0, 0, 0.7978], ["Pt", "3a", 0, 0, 0.049], ["Pt", "3a", 0, 0, 0.2491], ["Pt", "3a", 0, 0, 0.448], ["Pt", "3a", 0, 0, 0.6491], ["Pt", "3a", 0, 0, 0.8473], ["Sn", "3a", 0, 0, 0.0986], ["Sn", "3a", 0, 0, 0.3015], ["Sn", "3a", 0, 0, 0.4976], ["Sn", "3a", 0, 0, 0.599], ["Sn", "3a", 0, 0, 0.699], ["Sn", "3a", 0, 0, 0.8963]], "relaxed_in": "r²SCAN", "starting_structure": "a calculated one from the Materials Project"}, "ground_state": {"method": "r²SCAN", "program": "dft", "energy_above_hull_meV_per_atom": 0, "magnetic_order": "none"}, "notes_on_the_results": {"notes": ["The plasma frequency is 6.14 eV in the ab plane and 4.89 along c, with a root mean square of 5.75. On their own k-mesh, these sums have 0.38 states per eV and atom at the Fermi level.", "The resistivity times λ is 11.2 × 10⁻¹⁶ Ω m² in the ab plane and 18.2 along c, with a harmonic mean of 12.9."]}, "run_times": {"this_property": ["r²SCAN single point with band energies, 10 runs (15 atoms, 169 k-points): from 14 s (bands at 30 k-points) to 1.9 min (bands at 701 k-points) on 16 vCPUs (AMD EPYC), summing to 10 min.", "BoltzTraP2, band interpolation and Boltzmann transport, 5 runs (15 atoms, 12 bands): from 12 s (196 irreducible k-points) to 26 s (1,403 irreducible k-points) on 4 vCPUs (Intel Xeon), summing to 90 s.", "Together these used 2.9 vCPU-hours."]}}